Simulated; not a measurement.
{"formula": "Ca3ZrSi2O9", "space_group": "P2_1/c", "property": "point defect", "of": {"defect": "F on O's site", "site": ["O", "4e", 0.3425, 0.6083, 0.0154]}, "method": {"name": "r²SCAN supercell at one k-point, searched from several starting structures in PBEsol, corrected for its size, and set against HSE06's band edges", "program": "VASP 6.6.1, with our DFT code for the band edges and the permittivity, and pydefect 0.10.1 for the correction"}, "notes": ["The remaining notes are on the crystal's structure and ground state.", "The gap in r²SCAN is typically 20 to 30% too narrow, by our tests."], "caution": "Some of these results are doubtful; see the notes after them.", "structure": {"cell": {"a": 7.374, "b": 10.181, "c": 10.425, "beta": 91.09}, "sites": [["Ca", "4e", 0.1183, 0.1721, 0.0883], ["Ca", "4e", 0.3646, 0.0788, 0.3871], ["Ca", "4e", 0.3732, 0.6955, 0.4003], ["Zr", "4e", 0.1228, 0.5643, 0.1149], ["Si", "4e", 0.1674, 0.6234, 0.6833], ["Si", "4e", 0.4017, 0.1352, 0.809], ["O", "4e", 0.0856, 0.0047, 0.2532], ["O", "4e", 0.095, 0.111, 0.511], ["O", "4e", 0.1063, 0.7363, 0.2436], ["O", "4e", 0.1418, 0.6191, 0.5308], ["O", "4e", 0.3061, 0.5002, 0.2631], ["O", "4e", 0.3425, 0.6083, 0.0154], ["O", "4e", 0.3557, 0.235, 0.2246], ["O", "4e", 0.3792, 0.1679, 0.9585], ["O", "4e", 0.3834, 0.6063, 0.7265]], "relaxed_in": "r²SCAN", "starting_structure": "a measured one from the Crystallography Open Database"}, "values": {"host_band_gap_eV": 6.33, "stable_charges": [1, 0, -1], "transition_levels": [{"charges": "+1/0", "above_valence_band_eV": 5.31, "below_conduction_band_eV": 1.02}, {"charges": "0/-1", "above_valence_band_eV": 5.95, "below_conduction_band_eV": 0.39}], "formation_energy_with_fermi_level_at_valence_band_top_eV": {"+1": -3.77, "0": 1.54, "-1": 7.49}, "formation_energy_with_fermi_level_in_mid_gap_eV": -0.6, "growth_for_these_energies": {"favours_the_defect": "most", "chemical_potentials_from_elements_at_0_K_eV": {"F": -5.23, "O": -4.66}, "in_equilibrium_with": ["solid ZrO₂ from the Materials Project", "solid CaSiO₃ from the Materials Project", "solid ZrSi from the Materials Project", "solid Ca₄Si₂O₇F₂ from the Materials Project"]}, "unpaired_electrons": {"+1": 0, "0": 1, "-1": 0}, "capture_of_a_carrier": {"charge_before": 0, "captures": "hole", "zero_phonon_line_eV": 5.31, "relaxation_energy_eV": 1.22, "mean_phonon_energy_meV": 71, "huang_rhys_factor": 17.2, "classical_barrier_to_nonradiative_capture_eV": 3.43, "emission_peak_if_radiative_eV": 4.09, "emission_width_at_300_K_eV": 0.74}}, "ground_state": {"method": "r²SCAN", "program": "our DFT code", "energy_above_hull_meV_per_atom": 0, "magnetic_order": "none"}, "notes_on_the_results": {"notes": ["Charges from +1 to −1 were calculated, in a supercell of 120 atoms whose images lie 12.6 Å apart. There, at one mean-value k-point, away from Γ, VASP relaxed 13 defect structures with PBEsol, and then, with r²SCAN, the best at each charge that the defect held. A relaxation stops, often at its first step in the second functional, once it is predicted to gain under 4 meV more in the first or 8 meV in the second, and that gain is counted. One that runs out of steps may have up to 50 meV left. The size correction (after Kumagai and Oba) uses a static permittivity of 10.1 to 12.6 by axis. Of three sites it is on the one that is lowest at a charge of +1, by 0.89 and 1.88 eV in PBEsol. Its other charges were started only there, and on another site its levels may differ. Of the nine sites that O has, only three were calculated.", "Aligned by the mean electrostatic potential, HSE06's valence-band top lies 0.77 eV below r²SCAN's, and its conduction-band bottom 0.36 eV above r²SCAN's, whose gap is 5.21 eV with the supercell's settings. Unless it is said below, a deep level stays put while those edges move, so its depth changes by that edge's shift.", "At a charge of +1, it has 1 Zr at 2.20 Å and 3 Ca at 2.40 to 2.52 Å, where O had 1 Zr at 1.99 Å and 3 Ca at 2.34 to 2.39 Å. At a charge of 0, with one unpaired electron and 86% of the atoms' spin on one Zr, it has 1 Zr at 2.30 Å, 3 Ca at 2.32 to 2.40 Å and 1 O at 2.79 Å, where O had 1 Zr at 1.99 Å, 3 Ca at 2.34 to 2.39 Å and 1 O at 2.82 Å. At a charge of −1, it has 1 Zr at 2.28 Å, 3 Ca at 2.29 to 2.43 Å and 1 O at 2.74 Å, where O had 1 Zr at 1.99 Å, 3 Ca at 2.34 to 2.39 Å and 1 O at 2.82 Å.", "At a charge of 0 the defect can capture a hole from the valence-band top, which frees 5.31 eV. The atoms then move, by 2.2 amu^½ Å in mass-weighted distance, and give 1.22 eV to phonons, so the emission peaks at 4.09 eV. Of that relaxation, 0.37 eV is the correction for the cell's size, mostly for the ions' polarisation beyond it. The motion and its forces are only those within the cell. By the forces that set off that motion, the phonons' mean energy is 71 meV, and so the Huang–Rhys factor is 17. That makes the band 0.69 eV wide at half its height in the cold, and 0.74 eV at 300 K. The two states' parabolas cross 3.4 eV up, which is the classical barrier to capture without light. Any error in HSE06's gap passes into these energies. Stiff modes rule the phonons' mean energy, so the Huang–Rhys factor is a lower bound. The hole is taken from its band's edge, though by this method it first traps itself in this crystal, by 0.93 eV, which would lower the zero-phonon line by as much. In our tests in GaN, this method's emission peaks were 0.15 to 0.9 eV too low.", "F₂ and O₂ are taken as no richer than at 1000 K and 1 bar, and all else is at 0 K. With the Fermi level less than 3.77 eV above the valence-band top its energy is below zero, so it would form until it had pushed the Fermi level back.", "By this method, the last electron at a charge of −1 is bound hardly more deeply, if at all, than one that traps itself in the perfect crystal, which gains 1.03 eV with its self-interaction avoided. So it may belong or pass to the host, and that charge may not be stable. Only the nearest neighbours are listed, so longer bonds may be left out. HSE06 often makes so wide a gap too narrow, by a few tenths of an eV or, in the widest, by over 2 eV, so levels may lie further from one edge or both than is given, and one just inside the true gap may be missed. The edges' error also passes into the formation energies of charged states, and of those with a shallow or localised carrier."], "on_the_method": {"known_error": "Twenty donors' levels were 0.15 eV from measured ones on average, but the seven deeper than 0.1 eV were 0.4 off and the worst 1.4; formation energies were 0.5 eV off for Schottky and Frenkel pairs, nearly all in halides, and a like calculation of neutral oxygen vacancies was 0.8 eV off."}}, "run_times": {"this_property": ["Our DFT code, r²SCAN single point (60 atoms, 12 k-points): 11 s on 16 vCPUs (AMD EPYC).", "Our DFT code, HSE06 single point with band energies (60 atoms, 12 k-points, bands at 4 k-points): 5.7 min on 32 vCPUs (AMD EPYC).", "Our DFT code, r²SCAN single point with band energies (60 atoms, 36 k-points, bands at 4 k-points): 20 s on 16 vCPUs (AMD EPYC).", "Our DFT code, r²SCAN DFPT Γ-point phonons, permittivity and Born charges with their ground state (60 atoms, 12 k-points, further k-points of its own for the field's response): 5.7 min on 16 vCPUs (AMD EPYC).", "pydefect, finite-size charge corrections, 14 runs: 2 to 4 s each on 4 vCPUs, summing to 37 s.", "Its runs, timed or not, include those on the perfect crystal, and any on an element, but not those behind its hull of competing phases."]}}